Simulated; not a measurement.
{"formula": "Ca2AlNbO6", "space_group": "C2/m", "property": "Bader charges", "method": {"name": "r²SCAN, with Bader's analysis of the density", "program": "our DFT code", "known_error": "In our tests on over 100 crystals, our DFT code's and VASP's mean charges of an element differed by 0.01 e in the median, and by about 0.3 e at most, in perchlorates, where our DFT code's match a calculation with all the electrons."}, "notes": ["A Bader charge is not an oxidation state: in a salt it's usually smaller, and in an alloy it also counts how the atoms share the space.", "Our own script averages the atoms' charges, and gives any maximum of the density on a bond between two like atoms of a non-metal or metalloid to those atoms.", "The remaining notes are on the crystal's structure and ground state.", "In a wide-gap oxide of Ti, V, Nb, Ta, Mo or W, the gap in r²SCAN is typically 0 to 15% below the measured edge of absorption, by our tests."], "structure": {"cell": {"a": 9.301, "b": 5.403, "c": 5.41, "beta": 125.28}, "sites": [["Ca", "4i", 0.2513, 0, 0.7619], ["Al", "2a", 0, 0, 0], ["Nb", "2d", 0, 0.5, 0.5], ["O", "4i", 0.2454, 0, 0.3243], ["O", "8j", 0.0422, 0.2452, 0.7977]], "relaxed_in": "r²SCAN", "starting_structure": "a calculated one from the Alexandria database"}, "values": {"mean_charges_e": {"Ca": 1.61, "Al": 2.6, "Nb": 2.85, "O": -1.44}, "mean_basin_volumes_Å3": {"Ca": 11.5, "Al": 3.1, "Nb": 8.6, "O": 12.7}}, "ground_state": {"method": "r²SCAN", "program": "our DFT code", "energy_above_hull_meV_per_atom": 9, "magnetic_order": "none"}, "notes_on_the_results": {"notes": ["The remaining notes are on the crystal's structure and ground state.", "The crystal lies 9 meV per atom above another structure of this formula, one from Alexandria in space group P2_1/c."]}, "run_times": {"this_property": ["Our DFT code, r²SCAN single point with Bader charges (10 atoms, 7×7×7 k-mesh): 15 s on 4 vCPUs (AMD EPYC)."]}}